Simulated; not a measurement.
{"formula": "Bi25TiO39", "space_group": "P1", "property": "relaxed structure and formation energy", "method": {"name": "r²SCAN+U (U = 1.4 eV on Ti)", "program": "dft", "known_error": "On oxides and halides with a U in our tests, it missed measured formation enthalpies by 0.03 eV per atom and volumes by 1% on average. Its competing phases and elements may have used any of our builds. Put on one zero, their energies agreed within 0.13 meV per atom in nine of ten, but about one magnetic run in fifty ended in another state."}, "notes": ["A learned potential took the relaxation's first steps, and DFT finished it. No distortion of lower symmetry was looked for, except any that an order of spins or orbitals brings, so the crystal may be unstable against one.", "The values with spin–orbit coupling rest on a further run, with no atom moved. All the others leave it out. In our tests on four compounds of Pb, formation energies lay 0.12 eV per atom below measured enthalpies on average without the coupling, and 0.03 below with it.", "The hull is built from a list of measured and predicted phases of these elements, in the same method. Most of those were relaxed by a learned potential and then loosely by DFT, which in a few left the potential's cell as it was.", "The energies of the metals with a U, and of O₂, F₂ and Cl₂, each have a shift that is fitted to measured formation enthalpies.", "The states at the Fermi level are averaged over about 0.1 eV.", "A label such as Bi1 counts that element's sites, in the structure's order.", "The formation energy is relative to rhombohedral Bi, Ti's fitted energy and O₂'s fitted energy.", "Our list of phases has no other structure of this formula, so none was compared."], "caution": "Some of these results are doubtful; see the notes after them.", "values": {"formation_energy_eV_per_atom": -1.439, "energy_above_hull_meV_per_atom": 23, "band_gap_eV": 0.0, "states_at_fermi_level_per_eV_per_atom": 0.13, "unenhanced_sommerfeld_coefficient_mJ_per_K2_per_mol_of_atoms": 0.3, "density_g_per_cm3": 9.06, "volume_Å3_per_atom": 16.63, "magnetic_order": "none", "formation_energy_with_spin_orbit_eV_per_atom": -1.281, "band_gap_with_spin_orbit_eV": 0.0, "states_at_fermi_level_with_spin_orbit_per_eV_per_atom": 0.14, "dimensions_of_bonding": 3, "is_polar": true, "nearest_neighbours_Å": {"Ti–O": 1.82, "Bi–O": 2.07}, "neighbours": {"Bi1, Bi2, Bi13, Bi15 and Bi24": "5 O (4 at 2.08 to 2.51 and 1 at 2.74 to 2.85 Å) [more O from 3.09 Å]", "Bi3": "6 O (3 at 2.10 to 2.22 and 3 at 2.62 to 3.02 Å) [1 more O at 3.22 Å]", "Bi4": "5 O (3 at 2.10 to 2.24, 1 at 2.54 and 1 at 2.86 Å) [1 more O at 3.09 Å]", "Bi5, Bi7, Bi11 and Bi22": "5 O at 2.08 to 2.73 Å [more O from 3.14 Å]", "Bi6, Bi8, Bi10, Bi12, Bi16, Bi17 and Bi23": "5 O (3 at 2.08 to 2.26 and 2 at 2.54 to 2.79 Å) [more O from 3.07 Å]", "Bi9 and Bi18": "4 O at 2.09 to 2.42 Å [BiO₄, all to one side, with angles of 75 to 162°]", "Bi14, Bi21 and Bi25": "5 O (3 at 2.08 to 2.25 and 2 at 2.53 to 2.66 Å) [more O from 3.08 Å]", "Bi19": "3 O (2 at 2.07 and 1 at 2.09 Å) [BiO₃ trigonal pyramid]", "Bi20": "5 O (4 at 2.10 to 2.44 and 1 at 3.02 Å) [1 more O at 3.40 Å]", "Ti": "4 O (1 at 1.82, 1 at 1.83 and 2 at 1.84 Å) [TiO₄ tetrahedron]", "O1": "4 Bi (3 at 2.08 to 2.51 and 1 at 3.02 Å)", "O2": "4 Bi (2 at 2.10 to 2.12 and 2 at 2.74 to 3.02 Å, the nearest two 122° apart)", "O3, O4, O11 and O18": "1 Ti at 1.82 to 1.84 Å and 3 Bi at 2.41 to 2.82 Å", "O5, O8, O10, O13, O14, O19, O21, O22, O24, O28, O31, O33, O37 and O39": "3 Bi (2 at 2.08 to 2.26 and 1 at 2.54 to 2.70 Å, the nearest two 118 to 122° apart)", "O6, O7, O12 and O26": "3 Bi at 2.08 to 2.50 Å", "O9, O15, O16, O17, O34, O35 and O36": "3 Bi at 2.17 to 2.31 Å", "O20": "3 Bi (1 at 2.09, 1 at 2.35 and 1 at 2.38 Å)", "O23": "4 Bi (1 at 2.07, 2 at 2.45 to 2.53 and 1 at 2.85 Å)", "O25": "3 Bi (1 at 2.08, 1 at 2.24 and 1 at 2.54 Å, the nearest two 120° apart)", "O27": "3 Bi (1 at 2.21 and 2 at 2.27 Å)", "O29": "4 Bi (1 at 2.09 and 3 at 2.43 to 2.79 Å)", "O30 and O32": "3 Bi (2 at 2.10 to 2.11 and 1 at 2.77 to 2.80 Å, the nearest two 122 to 125° apart)", "O38": "4 Bi (1 at 2.07 and 3 at 2.43 to 2.86 Å)"}, "shortest_distances_of_other_pairs_Å": {"Bi–Bi": 3.54, "Bi–Ti": 3.63}, "lowest_mixture_of_other_formulas": [{"formula": "Bi12TiO20", "space_group": "I23", "share_of_atoms": 0.508, "formation_energy_eV_per_atom": -1.561, "structure_is_from": "the Materials Project"}, {"formula": "Bi2O3", "space_group": "P2_1/c", "share_of_atoms": 0.487, "formation_energy_eV_per_atom": -1.373, "structure_is_from": "the Materials Project"}, {"formula": "Bi", "share_of_atoms": 0.005}], "energy_above_that_mixture_meV_per_atom": 23}, "structure": {"cell": {"a": 8.909, "b": 8.923, "c": 14.449, "alpha": 90.44, "beta": 90.34, "gamma": 109.71}, "sites": [["Bi", "1a", 0, 0, 0], ["Bi", "1a", -0.0019, 0.3501, 0.5143], ["Bi", "1a", 0.0425, 0.6961, 0.6658], ["Bi", "1a", 0.0959, 0.6374, 0.9165], ["Bi", "1a", 0.1574, 0.8446, 0.1875], ["Bi", "1a", 0.2143, 0.2024, 0.3424], ["Bi", "1a", 0.2558, 0.7659, 0.4358], ["Bi", "1a", 0.2984, 0.4466, 0.7537], ["Bi", "1a", 0.3246, 0.3794, 0.0095], ["Bi", "1a", 0.3521, 0.0641, 0.8396], ["Bi", "1a", 0.4224, 0.6042, 0.2429], ["Bi", "1a", 0.4951, 0.8429, 0.0167], ["Bi", "1a", 0.4964, 0.8645, 0.6579], ["Bi", "1a", 0.506, 0.5159, 0.4958], ["Bi", "1a", 0.5328, 0.1885, 0.1709], ["Bi", "1a", 0.5946, 0.1382, 0.4192], ["Bi", "1a", 0.6678, 0.3504, 0.6885], ["Bi", "1a", 0.7087, 0.7121, 0.8291], ["Bi", "1a", 0.7485, 0.5932, 0.0746], ["Bi", "1a", 0.7642, 0.2524, 0.9343], ["Bi", "1a", 0.7907, 0.9398, 0.2563], ["Bi", "1a", 0.8476, 0.562, 0.3361], ["Bi", "1a", 0.848, 0.8944, 0.5082], ["Bi", "1a", 0.9375, 0.1122, 0.737], ["Bi", "1a", 0.9918, 0.3487, 0.1675], ["Ti", "1a", 0.267, 0.1175, 0.5892], ["O", "1a", 0.0208, 0.6237, 0.4605], ["O", "1a", 0.0792, 0.3201, 0.0349], ["O", "1a", 0.1558, 0.0221, 0.692], ["O", "1a", 0.1647, 0.0185, 0.4849], ["O", "1a", 0.1898, 0.6908, 0.7786], ["O", "1a", 0.1964, 0.1618, 0.9036], ["O", "1a", 0.2063, 0.6772, 0.2707], ["O", "1a", 0.2634, 0.847, 0.9697], ["O", "1a", 0.2694, 0.7342, 0.5912], ["O", "1a", 0.2791, 0.368, 0.2215], ["O", "1a", 0.2809, 0.3268, 0.5914], ["O", "1a", 0.3163, 0.0491, 0.2799], ["O", "1a", 0.3296, 0.5366, 0.9018], ["O", "1a", 0.328, 0.5555, 0.4155], ["O", "1a", 0.3888, 0.6147, 0.0907], ["O", "1a", 0.4602, 0.31, 0.4001], ["O", "1a", 0.4619, 0.3114, 0.785], ["O", "1a", 0.4688, 0.1043, 0.5958], ["O", "1a", 0.471, 0.9353, 0.1467], ["O", "1a", 0.5088, 0.6217, 0.7121], ["O", "1a", 0.5219, 0.127, 0.9569], ["O", "1a", 0.589, 0.8267, 0.5317], ["O", "1a", 0.6606, 0.5223, 0.2057], ["O", "1a", 0.688, 0.1849, 0.279], ["O", "1a", 0.6977, 0.6631, 0.4021], ["O", "1a", 0.7146, 0.1798, 0.7709], ["O", "1a", 0.7639, 0.2405, 0.0914], ["O", "1a", 0.7633, 0.3468, 0.4714], ["O", "1a", 0.7808, 0.8345, 0.0921], ["O", "1a", 0.7931, 0.8719, 0.72], ["O", "1a", 0.812, 0.5491, 0.7793], ["O", "1a", 0.8244, 0.0454, 0.9175], ["O", "1a", 0.8324, 0.0431, 0.4009], ["O", "1a", 0.884, 0.1191, 0.591], ["O", "1a", 0.9526, 0.8003, 0.9041], ["O", "1a", 0.9601, 0.8102, 0.2868], ["O", "1a", 0.9727, 0.4384, 0.646], ["O", "1a", 0.9832, 0.6141, 0.1026], ["O", "1a", 0.997, 0.1116, 0.2093]], "relaxed_in": "r²SCAN+U (U = 1.4 eV on Ti)", "before_relaxation": {"source": "a guess, made by putting other elements into another crystal's structure, and relaxing or resizing it with learned potentials", "space_group": "P1", "cell": {"a": 8.939, "b": 8.942, "c": 14.516, "alpha": 90.33, "beta": 90.23, "gamma": 109.67}, "sites": [["Bi", "1a", 0, 0, 0], ["Bi", "1a", 0, 0.3522, 0.5144], ["Bi", "1a", 0.0457, 0.6984, 0.6659], ["Bi", "1a", 0.0977, 0.6408, 0.9168], ["Bi", "1a", 0.1589, 0.8468, 0.1884], ["Bi", "1a", 0.2168, 0.2036, 0.3432], ["Bi", "1a", 0.257, 0.7673, 0.4361], ["Bi", "1a", 0.3031, 0.4495, 0.7538], ["Bi", "1a", 0.3262, 0.383, 0.0098], ["Bi", "1a", 0.3532, 0.0673, 0.8399], ["Bi", "1a", 0.4223, 0.6052, 0.2425], ["Bi", "1a", 0.4964, 0.8438, 0.0177], ["Bi", "1a", 0.4972, 0.8679, 0.6566], ["Bi", "1a", 0.5067, 0.5162, 0.4954], ["Bi", "1a", 0.5352, 0.1901, 0.172], ["Bi", "1a", 0.5958, 0.1397, 0.4202], ["Bi", "1a", 0.6707, 0.3521, 0.6892], ["Bi", "1a", 0.7132, 0.7159, 0.829], ["Bi", "1a", 0.7507, 0.5945, 0.0748], ["Bi", "1a", 0.7642, 0.2525, 0.9361], ["Bi", "1a", 0.7928, 0.9415, 0.2576], ["Bi", "1a", 0.8495, 0.5641, 0.3365], ["Bi", "1a", 0.8501, 0.8956, 0.5081], ["Bi", "1a", 0.9407, 0.1141, 0.7351], ["Bi", "1a", 0.9925, 0.3482, 0.1673], ["Ti", "1a", 0.2688, 0.1197, 0.5893], ["O", "1a", 0.0225, 0.6242, 0.4595], ["O", "1a", 0.0816, 0.3206, 0.036], ["O", "1a", 0.1573, 0.0251, 0.6915], ["O", "1a", 0.1678, 0.0216, 0.4861], ["O", "1a", 0.1902, 0.6904, 0.7784], ["O", "1a", 0.2001, 0.1641, 0.9058], ["O", "1a", 0.2085, 0.6795, 0.2707], ["O", "1a", 0.2662, 0.8484, 0.9683], ["O", "1a", 0.2714, 0.7358, 0.5909], ["O", "1a", 0.2785, 0.3695, 0.2227], ["O", "1a", 0.2841, 0.3282, 0.5916], ["O", "1a", 0.3169, 0.0507, 0.2791], ["O", "1a", 0.3263, 0.5353, 0.9013], ["O", "1a", 0.331, 0.5584, 0.4153], ["O", "1a", 0.3872, 0.6159, 0.0906], ["O", "1a", 0.4616, 0.3109, 0.4003], ["O", "1a", 0.464, 0.3129, 0.7847], ["O", "1a", 0.4689, 0.1047, 0.5956], ["O", "1a", 0.4691, 0.9373, 0.1457], ["O", "1a", 0.511, 0.6264, 0.7142], ["O", "1a", 0.5236, 0.1263, 0.9555], ["O", "1a", 0.5921, 0.8283, 0.5323], ["O", "1a", 0.6624, 0.5237, 0.2053], ["O", "1a", 0.6879, 0.183, 0.2795], ["O", "1a", 0.7001, 0.664, 0.4031], ["O", "1a", 0.7206, 0.1844, 0.7715], ["O", "1a", 0.7653, 0.2378, 0.0914], ["O", "1a", 0.7659, 0.347, 0.4706], ["O", "1a", 0.7802, 0.8355, 0.0899], ["O", "1a", 0.7956, 0.8756, 0.7203], ["O", "1a", 0.8124, 0.5527, 0.777], ["O", "1a", 0.8277, 0.0485, 0.9179], ["O", "1a", 0.8336, 0.0423, 0.4004], ["O", "1a", 0.8855, 0.1201, 0.5905], ["O", "1a", 0.9564, 0.8051, 0.9018], ["O", "1a", 0.9618, 0.8119, 0.2871], ["O", "1a", 0.9729, 0.441, 0.645], ["O", "1a", 0.9855, 0.6168, 0.1002], ["O", "1a", 0.9985, 0.1135, 0.2104]]}}, "notes_on_the_results": {"notes": ["Through its 3 to 6 O, each Bi shares edges with 0 to 3 Bi, and corners with 5 to 10 Bi (Bi–O–Bi 98 to 143°) and 0 to 1 Ti. Through its 4 O, Ti shares corners with 12 Bi.", "The relaxed crystal is itself among the listed phases, one built by analogy with a form of TlBi₂₅O₃₉.", "No lower state came from starting with parallel spins.", "Occupations of the d shells' natural orbitals, out of 1 for each spin, with U = 1.4 eV on Ti: Ti, 0.26 × 2, 0.25, 0.19 × 2 in both spins.", "Its Fermi level lies about 0.2 eV above a gap of about 2.8 eV, with 1 electron between them for every 65 atoms. A functional without exact exchange, or a high symmetry, can spread out a carrier that the real crystal traps.", "The crystal comes out as a metal with its U, which suits insulators: a U favours moments, and an order of charges or orbitals that would open a gap can be missed."]}, "run_times": {"relaxation_and_ground_state": ["The learned potential PET-MAD, first guess at the structure, which DFT may not use (65 atoms): 24 s on 4 vCPUs (AMD EPYC).", "r²SCAN+U single point, 5 runs (65 atoms): from 18 s (18 k-points, light settings) to 5.7 min (90 k-points) on 16 vCPUs, summing to 11 min.", "r²SCAN+U relaxation (65 atoms, 48 k-points, 7 steps): 3.1 min on 16 vCPUs (AMD EPYC).", "r²SCAN+U single point with band energies (65 atoms, 90 k-points, bands at 144 k-points): 9.8 min on 16 vCPUs (Intel Xeon).", "r²SCAN+U single point with density of states (65 atoms, 18 k-points, 144-point k-mesh for the density of states): 2.4 min on 16 vCPUs (Intel Xeon).", "r²SCAN+U+SOC single point with density of states (65 atoms, 18 k-points, 144-point k-mesh for the density of states): 16 min on 16 vCPUs (Intel Xeon).", "Together these used 11 vCPU-hours."]}}